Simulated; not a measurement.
{"formula": "NbV6Mo3", "space_group": "P2_1/m", "property": "magnetic ground state among collinear orders", "method": {"name": "r²SCAN", "program": "dft", "known_error": "On metals of V to Ni other than oxides and halides in our tests, it told rightly whether a magnet has a net moment or is an antiferromagnet in 82 of 96, made strong magnets' net moments 14% too large on average, and gave moments to 13 of 22 that have no magnetic order. Its competing phases and elements may have used any of our builds. Put on one zero, their energies agreed within 0.13 meV per atom in nine of ten, but about one magnetic run in fifty ended in another state."}, "notes": ["The moments are spins alone, and a site's is that within a sphere whose radius is about 0.4 of its atom's shortest bond.", "A label such as V1 counts that element's sites, in the structure's order.", "Moments that are too large can reverse the polarisation's sign, as they do in iron.", "In our tests r²SCAN made most magnetic metals' net moments too large, a few by over half. A weak moment can be several times too large, and even a large one may not be real."], "caution": "Some of these results are doubtful; see the notes after them.", "values": {"magnetic_order": "ferromagnetic", "kind_of_order_is_decided_in_this_method": true, "net_moment_μB_per_formula_unit": 1.53, "magnetisation_T": 0.12, "site_moments_μB": {"Nb": -0.07, "V1": 0.21, "V3": 0.14, "V4": 0.22, "V5": 0.96, "Mo2": -0.06, "Mo3": -0.05}, "spin_polarisation_at_fermi_level_percent": -18, "list_of_orders": [{"order": "parallel spins", "energy_meV_per_magnetic_atom": 0}, {"order": "spins opposed in none of the V5–V5 pairs at 4.36 Å and all at 6.89 Å (0.8 μB on V)", "energy_meV_per_magnetic_atom": 22}, {"order": "spins opposed in all of the V5–V5 pairs at 4.36 Å and all at 6.89 Å (0.8 μB on V)", "energy_meV_per_magnetic_atom": 25}, {"order": "no moments", "energy_meV_per_magnetic_atom": 33}]}, "structure": {"cell": {"a": 7.512, "b": 4.305, "c": 9.259, "beta": 105.52}, "sites": [["Nb", "2e", 0.0512, 0.25, 0.3965], ["V", "2e", 0.1598, 0.25, 0.7087], ["V", "2e", 0.3521, 0.25, 0.2959], ["V", "2e", 0.5519, 0.25, 0.9029], ["V", "2e", 0.7392, 0.25, 0.4974], ["V", "2e", 0.8518, 0.25, 0.7988], ["V", "2e", 0.9476, 0.25, 0.0944], ["Mo", "2e", 0.2448, 0.25, 0.003], ["Mo", "2e", 0.4545, 0.25, 0.603], ["Mo", "2e", 0.6483, 0.25, 0.1968]], "relaxed_in": "r²SCAN", "starting_structure": "a calculated one from the Alexandria database"}, "ground_state": {"method": "r²SCAN", "program": "dft", "energy_above_hull_meV_per_atom": 41}, "notes_on_the_results": {"notes": ["By their coarse meshes of k-points, the list's energies can be several meV off.", "The polarisation is averaged over about 0.1 eV, and is negative since it favours the minority spin.", "This is the lowest state found from 17 collinear starts. The list's distances and energies, per magnetic atom, are from rougher runs with fewer k-points, on the structure relaxed from parallel spins. With the two compared states relaxed and with the full k-points, the best other state (spins opposed in all of the pairs at 4.36 Å and all at 6.89 Å) lies 23 meV per magnetic atom higher. The atoms that count as magnetic here are 1/6 of the V."]}}